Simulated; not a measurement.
{"formula": "La6MoO12", "space_group": "R-3", "property": "relaxed structure and formation energy", "method": {"name": "r²SCAN", "program": "dft", "known_error": "On oxides and halides in our tests, it missed measured formation enthalpies by 0.07 eV per atom and volumes by 1% on average. Its competing phases and elements may have used any of our builds. Put on one zero, their energies agreed within 0.13 meV per atom in nine of ten, but about one magnetic run in fifty ended in another state."}, "notes": ["A learned potential took the relaxation's first steps, and DFT finished it. No distortion of lower symmetry was looked for, except any that an order of spins or orbitals brings, so the crystal may be unstable against one.", "The hull is built from a list of measured and predicted phases of these elements, in the same method. Most of those were relaxed by a learned potential and then loosely by DFT, which in a few left the potential's cell as it was.", "In our tests the cohesive energies of 22 transition metals missed by 0.4 eV per atom on average, and a compound carries its elements' errors in proportion.", "A label such as O1 counts that element's sites, in the structure's order.", "The formation energy is relative to double hcp La, bcc Mo and O₂ molecules.", "Our list of phases has no other structure of this formula, so none was compared.", "The gap in r²SCAN is typically 20 to 30% too narrow, by our tests."], "values": {"formation_energy_eV_per_atom": -3.437, "energy_above_hull_meV_per_atom": 8, "cohesive_energy_eV_per_atom": 6.77, "band_gap_eV": 2.78, "gap_is_direct": false, "least_direct_gap_eV": 2.79, "density_g_per_cm3": 6.13, "volume_Å3_per_atom": 16.0, "magnetic_order": "none", "dimensions_of_bonding": 3, "is_polar": false, "nearest_neighbours_Å": {"Mo–O": 1.95, "La–O": 2.33}, "neighbours": {"La": "7 O at 2.33 to 2.76 Å", "Mo": "6 O at 1.95 Å [MoO₆ octahedron, angles 87 to 93°]", "O1": "4 La at 2.33 to 2.44 Å", "O2": "1 Mo at 1.95 Å and 3 La (1 at 2.57, 1 at 2.62 and 1 at 2.76 Å)"}, "shortest_distances_of_other_pairs_Å": {"La–Mo": 3.75, "La–La": 3.76}, "lowest_mixture_of_other_formulas": [{"formula": "La2O3", "space_group": "P-3m1", "share_of_atoms": 0.526, "formation_energy_eV_per_atom": -3.683, "structure_is_from": "the Materials Project"}, {"formula": "La2MoO6", "space_group": "I4_1/acd", "share_of_atoms": 0.474, "formation_energy_eV_per_atom": -3.18, "structure_is_from": "the Materials Project"}], "energy_above_that_mixture_meV_per_atom": 8}, "structure": {"cell": {"a": 10.294, "c": 9.939}, "sites": [["La", "18f", 0.0482, 0.2566, 0.6486], ["Mo", "3a", 0, 0, 0], ["O", "18f", 0.0375, 0.2277, 0.4046], ["O", "18f", 0.0403, 0.1754, 0.8939]], "relaxed_in": "r²SCAN", "before_relaxation": {"source": "a calculated one from the Alexandria database", "space_group": "R-3", "cell": {"a": 10.341, "c": 9.981}, "sites": [["La", "18f", 0.0472, 0.2559, 0.6482], ["Mo", "3a", 0, 0, 0], ["O", "18f", 0.0367, 0.2273, 0.4042], ["O", "18f", 0.0394, 0.1772, 0.893]]}}, "notes_on_the_results": {"notes": ["Through its 7 O, La shares edges with 8 La and 1 Mo, and corners with 2 La and 1 Mo. Through its 6 O, Mo shares edges with 6 La, and corners with 6 La.", "The relaxed crystal is itself among the listed phases, one from Alexandria.", "No moments survive from a start with parallel spins.", "The band gap is indirect, from a point near k = (0.5, −0.42, 0.07) to the zone-boundary point k = (0.5, 0.5, 0). The least direct gap lies at the zone-boundary point k = (0.5, 0.5, 0). Here k is in the reciprocal axes of the conventional cell."]}, "run_times": {"relaxation_and_ground_state": ["r²SCAN single point, 2 runs (19 atoms): 22 s (162 k-points) and 73 s (54 k-points, spin-polarised) on 4 vCPUs.", "r²SCAN relaxation (19 atoms, 54 k-points, 5 steps): 16 s on 4 vCPUs (Intel Xeon 6975P-C).", "r²SCAN single point with band energies, 3 runs (19 atoms, 54 k-points): from 10 s (bands at 23 k-points) to 24 s (bands at 34 k-points) on 4 vCPUs, summing to 45 s.", "Together these used 10 vCPU-minutes."]}}